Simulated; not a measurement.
{"formula": "AgCmSe2", "space_group": "P-42_1m", "property": "relaxed structure and formation energy", "method": {"name": "r²SCAN+rVV10", "program": "dft", "known_error": "On compounds of Pa to Cm in our tests, with or without rVV10, it missed over 50 measured formation enthalpies by 0.07 to 0.08 eV per atom and 147 volumes by 2.2% on average."}, "notes": ["DFT took every step of the relaxation. No distortion of lower symmetry was looked for, except any that an order of spins or orbitals brings, so the crystal may be unstable against one.", "The values with spin–orbit coupling rest on a further run, with no atom moved and the spins started along c. All the others leave it out. With Pa to Cm we haven't tested the coupling's effect on the formation energy against measurement, and it can differ much between functionals and between programs.", "The hull is built from a list of measured and predicted phases of these elements, in the same method. Most of those were relaxed by a learned potential and then loosely by DFT, which in a few left the potential's cell as it was.", "In our tests the cohesive energies of 22 transition metals missed by 0.4 eV per atom on average, and a compound carries its elements' errors in proportion.", "In our tests the cohesive energies of Th to Cm missed by up to 1 eV per atom.", "The density takes Cm's mass number as 247.", "Nearly all the compounds of Cm from which the hull is built are copies of like elements' compounds, so a missing competing phase is likelier than usual.", "Curium has no stable isotope, so this crystal is radioactive.", "Its gap is called direct or indirect in the zone of the magnetic cell, which is twice as large as the crystal's primitive cell and folds its bands.", "The gap in r²SCAN+rVV10 is typically 20 to 30% too narrow, by our tests.", "r²SCAN+rVV10 can choose the wrong magnetic order, or give one to a crystal that really has none."], "structure": {"cell": {"a": 6.823, "c": 4.339}, "sites": [["Ag", "2a", 0, 0, 0], ["Cm", "2c", 0, 0.5, 0.2161], ["Se", "4e", 0.2026, 0.7026, 0.7252]], "relaxed_in": "r²SCAN+rVV10", "before_relaxation": {"source": "a guess, made by putting other elements into another crystal's structure, with its cell estimated from like compounds, by learned potentials and a fit to DFT's volumes", "space_group": "P-42_1m", "cell": {"a": 6.838, "c": 4.427}, "sites": [["Ag", "2a", 0, 0, 0], ["Cm", "2c", 0, 0.5, 0.2081], ["Se", "4e", 0.2019, 0.7019, 0.7234]]}}, "values": {"formation_energy_eV_per_atom": -1.335, "energy_above_hull_meV_per_atom": 7, "cohesive_energy_eV_per_atom": 4.51, "band_gap_eV": 1.37, "gap_is_direct": true, "least_direct_gap_eV": 1.37, "density_g_per_cm3": 8.43, "volume_Å3_per_atom": 25.25, "magnetic_order": "antiferromagnetic", "kind_of_order_is_decided_in_this_method": true, "net_moment_μB_per_formula_unit": 0.0, "formation_energy_with_spin_orbit_eV_per_atom": -1.317, "band_gap_with_spin_orbit_eV": 1.37, "dimensions_of_bonding": 3, "is_polar": false, "nearest_neighbours_Å": {"Ag–Se": 2.73, "Cm–Se": 2.88}, "neighbours": {"Ag": "4 Se at 2.73 Å [AgSe₄, with angles of 101 and 128°]", "Cm": "6 Se (2 at 2.88, 2 at 2.89 and 2 at 2.95 Å) [CmSe₆ octahedron, angles 83 to 96°]", "Se": "2 Ag at 2.73 Å and 3 Cm (1 at 2.88, 1 at 2.89 and 1 at 2.95 Å)"}, "shortest_distances_of_other_pairs_Å": {"Ag–Cm": 3.54}, "lowest_mixture_of_other_formulas": [{"formula": "Cm10Se19", "space_group": "P4_2/n", "share_of_atoms": 0.725, "formation_energy_eV_per_atom": -1.839, "structure_is_by_analogy": true}, {"formula": "Ag", "share_of_atoms": 0.2}, {"formula": "Ag2Se", "space_group": "P2_12_12_1", "share_of_atoms": 0.075, "formation_energy_eV_per_atom": -0.125, "structure_is_from": "the Materials Project"}], "energy_above_that_mixture_meV_per_atom": 7}, "notes_on_the_results": {"notes": ["Through its 4 Se, Ag shares edges with 4 Cm, and corners with 4 Ag (Ag–Se–Ag 124°) and 4 Cm. Through its 6 Se, Cm shares edges with 4 Ag and 2 Cm, and corners with 4 Ag and 8 Cm (Cm–Se–Cm 127 to 137°).", "The formation energy is relative to fcc Ag, antiferromagnetic distorted double hcp Cm and trigonal Se.", "Another structure of this formula, one built by analogy with a form of GdCuSe₂, in space group P2_1/c, lies 16 meV per atom above the crystal.", "The relaxed crystal is itself among the listed phases, one built by analogy with a form of SmAgSe₂."]}, "run_times": {"relaxation_and_ground_state": ["r²SCAN+rVV10 single point, 13 runs (spin-polarised): from 47 s (8 atoms, 48 k-points, light settings) to 3.3 min (8 atoms, 192 k-points) on 4 vCPUs (Intel Xeon), summing to 19 min.", "r²SCAN+rVV10 single point, 3 runs (16 atoms, spin-polarised): from 34 s (32 k-points, light settings) to 2.1 min (96 k-points) on 16 vCPUs (Intel Xeon), summing to 4.3 min.", "r²SCAN+rVV10 relaxation (8 atoms, 48 k-points, spin-polarised, 6 steps): 5.2 min on 4 vCPUs (Intel Xeon).", "r²SCAN+rVV10 single point with band energies, 3 runs (16 atoms, spin-polarised): from 65 s (3×3×3 k-mesh, bands at 9 k-points) to 2.8 min (96 k-points, bands at 60 k-points) on 16 vCPUs (Intel Xeon), summing to 5.3 min.", "r²SCAN+rVV10+SOC single point with band energies (16 atoms, 3×3×3 k-mesh, bands at 9 k-points): 2.4 min on 16 vCPUs (AMD EPYC).", "Together these used 4.8 vCPU-hours."]}}